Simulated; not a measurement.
{"formula": "Ba2LaTaO6", "space_group": "C2/m", "property": "point defect", "of": {"defect": "Ba vacancy"}, "method": {"name": "HSE06 supercell at one k-point, with the atoms held where r²SCAN left them after a search in PBEsol, and corrected for its size", "program": "VASP 6.6.1, with our DFT code for the band gap and the permittivities, and pydefect 0.10.1 for the correction", "known_error": "This sort of defect wasn't checked systematically, but donors' levels deeper than 0.1 eV were 0.3 eV from measured ones on average, and anion vacancies' 0.5 eV; it binds localised holes less deeply than our study in r²SCAN, by up to 2 eV in the widest gaps."}, "notes": ["Charges from +2 to −2 were calculated, in a supercell of 60 atoms whose images lie 10.5 Å apart. There, at one mean-value k-point, away from Γ, VASP relaxed 39 defect structures with PBEsol, and then, with r²SCAN, the best at each charge that the defect held. A relaxation stops, often at its first step in the second functional, once it is predicted to gain under 4 meV more in the first or 8 meV in the second, and that gain is counted. One that runs out of steps may have up to 50 meV left. The size correction (after Kumagai and Oba) uses a static permittivity of 30 to 48 by axis.", "VASP then ran HSE06 on four of the defect's structures and on the perfect cell, with the atoms held. Those are the states that were stable in r²SCAN or might become so, and the hybrid hasn't tested any other charge. The valence-band top is the perfect cell's highest level, moved by r²SCAN's step from its k-point to the true top, and the gap of 5.1 eV is HSE06's by our DFT code. These values leave out spin–orbit coupling, which hardly changes the ground state's gap.", "In such a compound of Ta, HSE06's gap may be too wide as well as too narrow, and the levels' depths err with it.", "The remaining notes are on the crystal's structure and ground state.", "In a wide-gap oxide of Ti, V, Nb, Ta, Mo or W, the gap in r²SCAN is typically 0 to 15% below the measured edge of absorption, by our tests."], "caution": "Some of these results are doubtful; see the notes after them.", "structure": {"cell": {"a": 10.533, "b": 6.094, "c": 6.169, "beta": 125.14}, "sites": [["Ba", "4i", 0.2479, 0, 0.7412], ["La", "2a", 0, 0, 0], ["Ta", "2d", 0, 0.5, 0.5], ["O", "4i", 0.2738, 0, 0.2023], ["O", "8j", 0.0394, 0.269, 0.3145]], "relaxed_in": "r²SCAN", "starting_structure": "a calculated one from the Materials Project"}, "values": {"host_band_gap_eV": 5.1, "stable_charges": null, "transition_levels": [{"charges": "+2/0", "above_valence_band_eV": null, "below_conduction_band_eV": null}, {"charges": "0/-2", "above_valence_band_eV": 0.98, "below_conduction_band_eV": 4.11}]}, "ground_state": {"method": "r²SCAN", "program": "our DFT code", "energy_above_hull_meV_per_atom": 0, "magnetic_order": "none"}, "notes_on_the_results": {"notes": ["As the Fermi level rises through the gap, the defect's charge seems to go from +2 to 0, then −2. (+2/0) isn't settled: at a charge of +1, its electron might trap itself in so polar a crystal, and no distortion that would trap it was calculated. Whatever that state's energy, the charges +2 and 0 cross 0.84 eV above the valence-band top and 4.26 eV below the conduction-band bottom. The charge of 0 may not be stable at all, since the state at a charge of +1 may lie lower. (0/−2) lies 0.98 eV above the valence-band top and 4.11 eV below the conduction-band bottom. It takes more than one electron at once, but there the charge −1 lies 0.08 eV higher, so near that a negative U isn't shown.", "Counting from the valence-band top, the study from r²SCAN's energies, in the same gap, has (+2/−1) unsettled at 0.73 eV; (−1/−2) at 1.13 eV. That study's energy at a charge of −1 isn't plain r²SCAN's, whose self-interaction tends to spread a carrier. The trapped hole's energy is taken from its orbital, as calculated in the same structure without that carrier.", "At a charge of −2, its 9 nearest O (at first 2.70 to 3.28 Å away) move by 0.1 to 0.3 Å outwards. At a charge of 0, its 9 nearest O (at first 2.70 to 3.28 Å away) move by up to 0.4 Å outwards and 0.5 Å inwards, and two O have formed a bond of 1.50 Å. At a charge of +2, its 9 nearest O (at first 2.70 to 3.28 Å away) move by up to 0.5 Å outwards and 0.5 Å inwards, and 4 atoms have between them formed 2 O–O bonds of 1.50 Å.", "At a charge of 0, HSE06 leaves a force of 0.8 eV/Å, net of any in the perfect cell, on an atom, so that state might gain up to some tenths of an eV by relaxing. With self-interaction taken out, the study in r²SCAN traps a hole 1.13 eV from the valence-band top, at a charge of −1. Methods can differ by half an eV or more on such a carrier, even on one structure.", "At a charge of +2 and 0 at least one starting structure didn't settle, or rearranged the whole cell, and is left out. At a charge of 0 or above, the vacancy's holes can bond the anions around it in many ways. So further starting structures brought those anions together, or moved one towards the empty site. The most promising new structures, if any, were also relaxed in r²SCAN, and count where it finds them clearly lower. A still lower one isn't ruled out."]}, "run_times": {"this_property": ["Our DFT code, r²SCAN single point (10 atoms, 60 k-points): 7 s on 4 vCPUs (AMD EPYC).", "Our DFT code, HSE06 single point with band energies (10 atoms, 3×3×3 k-mesh, bands at 8 k-points): 31 s on 16 vCPUs (AMD EPYC).", "Our DFT code, r²SCAN single point with band energies (10 atoms, 5×5×5 k-mesh, bands at 4 k-points): 15 s on 4 vCPUs (Intel Xeon).", "Our DFT code, r²SCAN DFPT Γ-point phonons, permittivity and Born charges with their ground state (10 atoms, 60 k-points, further k-points of its own for the field's response): 18 s on 16 vCPUs (AMD EPYC).", "pydefect, finite-size charge corrections, 36 runs: 2 to 5 s each on 4 vCPUs, summing to 94 s.", "Its runs, timed or not, include those on the perfect crystal, and the semilocal search for the defect's structures."]}}